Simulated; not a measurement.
{"formula": "CsAgCl2", "space_group": "Cmcm", "property": "point defect", "of": {"defect": "interstitial Cs"}, "method": {"name": "r²SCAN+rVV10 supercell at one k-point, searched from several starting structures in PBEsol, corrected for its size, and set against HSE06's band edges", "program": "VASP 6.6.1, with our DFT code for the band edges and the permittivity, and pydefect 0.10.1 for the correction"}, "notes": ["Charges from +1 to −1 were calculated, in a supercell of 48 atoms whose images lie 11.2 Å apart. There, at one mean-value k-point, away from Γ, VASP relaxed seven defect structures with PBEsol, and then, with r²SCAN+rVV10, the best at each charge that the defect held. A relaxation stops, often at its first step in the second functional, once it is predicted to gain under 4 meV more in the first or 8 meV in the second, and that gain is counted. One that runs out of steps may have up to 50 meV left. The size correction (after Kumagai and Oba) uses a static permittivity of 6.0 to 9.3 by axis.", "The remaining notes are on the crystal's structure and ground state.", "r²SCAN+rVV10 puts Cu's and Ag's filled d levels too high, so such a compound's gap is typically 1 to 2 eV too narrow, and can close."], "caution": "Some of these results are doubtful; see the notes after them.", "values": {"stable_charges": null, "transition_levels": null, "formation_energy_with_fermi_level_at_valence_band_top_eV": null, "formation_energy_with_fermi_level_in_mid_gap_eV": null}, "structure": {"cell": {"a": 4.348, "b": 19.109, "c": 5.576}, "sites": [["Cs", "4c", 0, 0.0838, 0.25], ["Ag", "4c", 0, 0.3007, 0.25], ["Cl", "4c", 0, 0.4325, 0.25], ["Cl", "4c", 0, 0.724, 0.25]], "relaxed_in": "r²SCAN+rVV10", "starting_structure": "a measured one from the Crystallography Open Database"}, "ground_state": {"method": "r²SCAN+rVV10", "program": "our DFT code", "energy_above_hull_meV_per_atom": 0, "magnetic_order": "none"}, "notes_on_the_results": {"notes": ["The band edges are HSE06's, by our DFT code, 3.8 eV apart. Aligned by the mean electrostatic potential, HSE06's valence-band top lies 0.69 eV below r²SCAN+rVV10's, and its conduction-band bottom 0.35 eV above r²SCAN+rVV10's, whose gap is 2.76 eV with the supercell's settings. Unless it is said below, a deep level stays put while those edges move, so its depth changes by that edge's shift.", "The defect's levels aren't settled, since at a charge of −1 the whole cell rearranged. Started from the same rearrangement, the perfect supercell gains nothing that matters in PBEsol, so the rearrangement is the defect's own, and reaches too far for this cell.", "The study goes on without counting those runs of the defect, so none of the numbers below is settled. As the Fermi level rises through the gap, the defect's charge goes from +1 to −1. (+1/−1) lies 2.91 eV above the valence-band top and 0.88 eV below the conduction-band bottom. It takes more than one electron at once, but there the charge 0 lies 0.01 eV higher, so near that a negative U isn't shown. A missing state could only deepen the donor level.", "At a charge of +1, it has 6 Cl at 2.93 to 3.57 Å and 2 Ag at 3.51 Å, and 2 Ag atoms have moved 1.2 to 1.4 Å away from it. At a charge of −1, it has 5 Cl at 3.05 to 3.21 Å and 2 Ag at 3.51 Å, and one Ag atom has moved 4.2 Å away from it.", "Formation energy, not settled: 2.86 eV with the Fermi level in mid-gap (0.96 eV at the valence-band top and 3.00 eV at the conduction-band bottom), under the conditions of growth that favour the defect most, with a chemical potential, counted from the element at 0 K, of −3.29 eV for Cs, in equilibrium with elemental Ag and solid CsCl from the Materials Project. Under the conditions that favour it least, it costs 0.23 eV more.", "At a charge of −1 the defect can capture a hole from the valence-band top, which frees 2.90 eV. Its luminescence isn't settled, since its levels aren't, so these numbers are only for information. The atoms then move, by 9.1 amu^½ Å in mass-weighted distance, and give 0.79 eV to phonons, so the emission peaks at 2.11 eV. Of that relaxation, 0.25 eV is the correction for the cell's size, mostly for the ions' polarisation beyond it. The motion and its forces are only those within the cell. By the forces that set off that motion, the phonons' mean energy is 19 meV, and so the Huang–Rhys factor is 41. That makes the band 0.29 eV wide at half its height in the cold, and 0.49 eV at 300 K. The two states' parabolas cross 1.4 eV up, which is the classical barrier to capture without light. Any error in HSE06's gap passes into these energies. This capture is at the level (0/−1), 2.90 eV above the valence-band top and 0.89 eV below the conduction-band bottom. That isn't among the levels above, since the state at a charge of 0 misses being stable by 0.01 eV where it comes nearest. In that state, with one unpaired electron and 55% of the atoms' spin on three Ag, it has 5 Cl at 3.01 to 3.16 Å, and one Ag atom has moved 4.2 Å away from it.", "At a charge of +1, 0 and −1 at least one starting structure didn't settle, or rearranged the whole cell, and is left out. At a charge of −1 the defect has more electrons than its kind usually holds. The extra electrons may be trapped on the host's atoms beside it, and no run shows whether they would be lower if trapped far away.", "These further numbers aren't settled. Another state at a charge of −1 isn't counted, since the whole cell rearranged. If it is counted, then by r²SCAN+rVV10's own states, at +1, 0 and −1, (+1/−1) lies 1.03 eV below the conduction-band bottom.", "Only its likeliest places were calculated, so a lower one may have been missed. At a charge of −1 it has pushed one Ag so far that it may have taken that atom's site, and left that atom as the interstitial. The two may then cost less apart. Only the nearest neighbours are listed, so longer bonds may be left out."], "on_the_method": {"known_error": "This sort of defect wasn't checked systematically, but donors' levels deeper than 0.1 eV were 0.4 eV from measured ones on average, and anion vacancies' 0.6 eV; formation energies were 0.5 eV off for Schottky and Frenkel pairs, nearly all in halides, and a like calculation of neutral oxygen vacancies was 0.8 eV off."}}, "run_times": {"this_property": ["Our DFT code, r²SCAN single point, 2 runs (8 atoms): 7 s (40 k-points) and 11 s (160 k-points) on 4 vCPUs (AMD EPYC).", "Our DFT code, r²SCAN single point with band energies, 4 runs (8 atoms, 40 k-points): from 6 s (bands at 10 k-points) to 14 s (bands at 76 k-points) on 4 vCPUs (AMD EPYC), summing to 37 s.", "Our DFT code, HSE06 single point with band energies (8 atoms, 48 k-points, bands at 1 k-point): 39 s on 16 vCPUs (Intel Xeon).", "Our DFT code, r²SCAN single point with band energies (8 atoms, 100 k-points, bands at 4 k-points): 12 s on 4 vCPUs (Intel Xeon).", "Our DFT code, r²SCAN DFPT Γ-point phonons, permittivity and Born charges with their ground state (8 atoms, 40 k-points, further k-points of its own for the field's response): 38 s on 16 vCPUs (Intel Xeon).", "pydefect, finite-size charge corrections, 9 runs: 2 to 3 s each on 4 vCPUs, summing to 22 s.", "Its runs, timed or not, include those on the perfect crystal, and any on an element, but not those behind its hull of competing phases."]}}